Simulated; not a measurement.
{"formula": "Hg3S2F2", "space_group": "I2_13", "property": "Bader charges", "method": {"name": "r²SCAN, with Bader's analysis of the density", "program": "our DFT code", "known_error": "In our tests on over 100 crystals, our DFT code's and VASP's mean charges of an element differed by 0.01 e in the median, and by about 0.3 e at most, in perchlorates, where our DFT code's match a calculation with all the electrons."}, "notes": ["A Bader charge is not an oxidation state: in a salt it's usually smaller, and in an alloy it also counts how the atoms share the space.", "Our own script averages the atoms' charges, and gives any maximum of the density on a bond between two like atoms of a non-metal or metalloid to those atoms.", "The values leave out spin–orbit coupling.", "The remaining notes are on the crystal's structure and ground state.", "The gap in r²SCAN is typically 20 to 30% too narrow, by our tests."], "structure": {"cell": {"a": 8.183}, "sites": [["Hg", "12b", 0.3278, 0, 0.25], ["S", "8a", 0.2887, 0.2887, 0.2887], ["F", "8a", 0.033, 0.033, 0.033]], "relaxed_in": "r²SCAN", "starting_structure": "a measured one from the Crystallography Open Database"}, "values": {"mean_charges_e": {"Hg": 0.8, "S": -0.42, "F": -0.78}, "mean_basin_volumes_Å3": {"Hg": 21.1, "S": 22.5, "F": 14.4}}, "ground_state": {"method": "r²SCAN", "program": "our DFT code", "energy_above_hull_meV_per_atom": 0, "magnetic_order": "none"}, "run_times": {"this_property": ["Our DFT code, r²SCAN single point with Bader charges (14 atoms, 6×6×6 k-mesh): 21 s on 4 vCPUs (AMD EPYC)."]}}